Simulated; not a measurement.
{"formula": "Cu3V2O8", "space_group": "P-1", "property": "infrared spectrum", "method": {"name": "r²SCAN, from the harmonic vibrations at Γ and the Born charges, with those charges from Berry phases, and with the electronic permittivity in HSE06", "program": "dft", "known_error": "In our tests of r²SCAN on 200 measured infrared and Raman lines of 41 crystals, half of the frequencies were within 1.6% and nine in ten within 7%, soft ones worst, but no intensity was compared with a measurement; none of those tests was on a magnet."}, "notes": ["In our tests HSE06's electronic permittivity was 5% below the measured one in MnO, and 7 to 25% below PBEsol+U's in four oxides.", "By symmetry, the optical modes are 18Ag, seen in Raman spectra alone; and 18Au, seen in infrared spectra alone.", "The lines are at their harmonic, transverse frequencies. Stability away from Γ wasn't calculated. Intensities are areas, averaged over directions and for a mole of the formula as it's written. A relative one has the largest as 100, and is null where symmetry forbids the line. Only the main shares of the kinetic energy are given. A line with no motion named may still stretch bonds.", "The remaining notes are on the crystal's structure and ground state.", "r²SCAN can choose the wrong magnetic order, or give one to a crystal that really has none."], "caution": "The crystal's structure or ground state is in some doubt; see the notes after the results.", "values": {"infrared_active_lines": 18, "strongest_line_cm-1": 706, "its_intensity_km_per_mol": 3291, "total_intensity_km_per_mol": 10711, "highest_polar_longitudinal_frequency_cm-1": 986, "lines": [{"frequency_cm-1": 76, "symmetry": "Ag", "relative_intensity": null, "raman_active": true, "kinetic_energy": "Cu 86%"}, {"frequency_cm-1": 82, "symmetry": "Au", "relative_intensity": 2, "raman_active": false, "kinetic_energy": "Cu 77%, O 18%"}, {"frequency_cm-1": 114, "symmetry": "Ag", "relative_intensity": null, "raman_active": true, "kinetic_energy": "O 59%, V 21%, Cu 20%"}, {"frequency_cm-1": 125, "symmetry": "Au", "relative_intensity": 0, "raman_active": false, "kinetic_energy": "Cu 69%, O 25%"}, {"frequency_cm-1": 148, "symmetry": "Ag", "relative_intensity": null, "raman_active": true, "kinetic_energy": "V 44%, O 36%, Cu 20%", "motion": "shifts VO₄ groups"}, {"frequency_cm-1": 167, "symmetry": "Au", "relative_intensity": 3, "raman_active": false, "kinetic_energy": "O 51%, Cu 39%"}, {"frequency_cm-1": 168, "symmetry": "Ag", "relative_intensity": null, "raman_active": true, "kinetic_energy": "O 53%, V 25%, Cu 22%"}, {"frequency_cm-1": 182, "symmetry": "Ag", "relative_intensity": null, "raman_active": true, "kinetic_energy": "O 49%, Cu 34%, V 17%"}, {"frequency_cm-1": 199, "symmetry": "Au", "relative_intensity": 1, "raman_active": false, "kinetic_energy": "Cu 63%, O 29%"}, {"frequency_cm-1": 213, "symmetry": "Ag", "relative_intensity": null, "raman_active": true, "kinetic_energy": "O 71%, Cu 22%"}, {"frequency_cm-1": 223, "symmetry": "Au", "relative_intensity": 1, "raman_active": false, "kinetic_energy": "O 46%, Cu 34%, V 20%"}, {"frequency_cm-1": 247, "symmetry": "Au", "relative_intensity": 3, "raman_active": false, "kinetic_energy": "O 67%, Cu 25%"}, {"frequency_cm-1": 250, "symmetry": "Ag", "relative_intensity": null, "raman_active": true, "kinetic_energy": "O 57%, Cu 27%, V 15%"}, {"frequency_cm-1": 270, "symmetry": "Au", "relative_intensity": 5, "raman_active": false, "kinetic_energy": "O 85%"}, {"frequency_cm-1": 283, "symmetry": "Au", "relative_intensity": 4, "raman_active": false, "kinetic_energy": "O 75%, Cu 16%", "motion": "bends VO₄ groups"}, {"frequency_cm-1": 306, "symmetry": "Ag", "relative_intensity": null, "raman_active": true, "kinetic_energy": "O 71%, V 19%"}, {"frequency_cm-1": 322, "symmetry": "Au", "relative_intensity": 2, "raman_active": false, "kinetic_energy": "O 56%, Cu 24%, V 20%"}, {"frequency_cm-1": 325, "symmetry": "Ag", "relative_intensity": null, "raman_active": true, "kinetic_energy": "O 79%", "motion": "bends VO₄ groups"}, {"frequency_cm-1": 353, "symmetry": "Au", "relative_intensity": 3, "raman_active": false, "kinetic_energy": "Cu 46%, V 32%, O 23%"}, {"frequency_cm-1": 353, "symmetry": "Ag", "relative_intensity": null, "raman_active": true, "kinetic_energy": "O 56%, Cu 22%, V 21%"}, {"frequency_cm-1": 392, "symmetry": "Au", "relative_intensity": 9, "raman_active": false, "kinetic_energy": "O 72%, Cu 24%", "motion": "stretches Cu–O"}, {"frequency_cm-1": 396, "symmetry": "Ag", "relative_intensity": null, "raman_active": true, "kinetic_energy": "O 83%", "motion": "bends VO₄ groups"}, {"frequency_cm-1": 423, "symmetry": "Ag", "relative_intensity": null, "raman_active": true, "kinetic_energy": "O 77%", "motion": "bends VO₄ groups"}, {"frequency_cm-1": 458, "symmetry": "Au", "relative_intensity": 3, "raman_active": false, "kinetic_energy": "O 81%", "motion": "bends VO₄ groups"}, {"frequency_cm-1": 464, "symmetry": "Ag", "relative_intensity": null, "raman_active": true, "kinetic_energy": "O 93%", "motion": "bends VO₄ groups"}, {"frequency_cm-1": 480, "symmetry": "Au", "relative_intensity": 9, "raman_active": false, "kinetic_energy": "O 85%", "motion": "bends VO₄ groups"}, {"frequency_cm-1": 533, "symmetry": "Ag", "relative_intensity": null, "raman_active": true, "kinetic_energy": "O 94%", "motion": "bends VO₄ groups"}, {"frequency_cm-1": 559, "symmetry": "Au", "relative_intensity": 13, "raman_active": false, "kinetic_energy": "O 85%", "motion": "bends VO₄ groups"}, {"frequency_cm-1": 706, "symmetry": "Au", "relative_intensity": 100, "raman_active": false, "kinetic_energy": "O 72%, V 28%", "motion": "stretches V–O antisymmetrically"}, {"frequency_cm-1": 734, "symmetry": "Ag", "relative_intensity": null, "raman_active": true, "kinetic_energy": "O 72%, V 27%", "motion": "stretches V–O antisymmetrically"}, {"frequency_cm-1": 756, "symmetry": "Au", "relative_intensity": 65, "raman_active": false, "kinetic_energy": "O 72%, V 28%", "motion": "stretches V–O antisymmetrically"}, {"frequency_cm-1": 778, "symmetry": "Ag", "relative_intensity": null, "raman_active": true, "kinetic_energy": "O 81%, V 19%", "motion": "stretches V–O antisymmetrically"}, {"frequency_cm-1": 792, "symmetry": "Au", "relative_intensity": 46, "raman_active": false, "kinetic_energy": "O 86%", "motion": "stretches V–O"}, {"frequency_cm-1": 798, "symmetry": "Ag", "relative_intensity": null, "raman_active": true, "kinetic_energy": "O 76%, V 24%", "motion": "stretches V–O antisymmetrically"}, {"frequency_cm-1": 880, "symmetry": "Au", "relative_intensity": 56, "raman_active": false, "kinetic_energy": "O 81%, V 19%", "motion": "stretches V–O"}, {"frequency_cm-1": 900, "symmetry": "Ag", "relative_intensity": null, "raman_active": true, "kinetic_energy": "O 82%, V 18%", "motion": "stretches V–O"}]}, "structure": {"cell": {"a": 5.078, "b": 5.416, "c": 6.501, "alpha": 69.47, "beta": 87.89, "gamma": 68.83}, "sites": [["Cu", "1a", 0, 0, 0], ["Cu", "2i", 0.2638, 0.1873, 0.3289], ["V", "2i", 0.3667, 0.3421, 0.7853], ["O", "2i", 0.1373, 0.6696, 0.6519], ["O", "2i", 0.2282, 0.1975, 0.0325], ["O", "2i", 0.3105, 0.6444, 0.167], ["O", "2i", 0.3796, 0.1396, 0.6221]], "relaxed_in": "r²SCAN", "starting_structure": "a measured one from the Crystallography Open Database"}, "ground_state": {"method": "r²SCAN", "program": "dft", "energy_above_hull_meV_per_atom": 7, "magnetic_order": "antiferromagnetic"}, "notes_on_the_results": {"notes": ["The Born charges, as means over directions and each element's atoms, are 2.13 for Cu, 4.34 for V and −1.88 for O.", "The remaining notes are on the crystal's structure and ground state.", "Another structure of this formula, a measured one (COD 9015127) in space group P2_1/c, lies 5 meV per atom below the crystal.", "Without a U, the gap in r²SCAN of a compound with moments on an open d shell can be several times too narrow."]}, "run_times": {"this_property": ["r²SCAN finite-difference Γ-point phonons with their ground state (26 atoms, 90 k-points, spin-polarised): 61 min on 16 vCPUs (AMD EPYC).", "r²SCAN single point with Berry-phase polarisation, 40 runs (26 atoms, 168 k-points, spin-polarised): 3.7 to 7.2 min each on 16 vCPUs (AMD EPYC), summing to 3.8 h.", "HSE06 single point (26 atoms, 32 k-points, spin-polarised): 8.7 min on 16 vCPUs (AMD EPYC).", "HSE06 DFPT permittivity and Born charges with their ground state (26 atoms, 32 k-points, spin-polarised): 37 min on 32 vCPUs (AMD EPYC).", "Together these used 100 vCPU-hours."]}}